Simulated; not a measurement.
{"formula": "Ba6Sb3O2", "space_group": "I4/mmm", "property": "magnetic ground state among collinear orders", "method": {"name": "r²SCAN+rVV10", "program": "dft", "known_error": "On metals with no moment on V to Ni or in an f shell in our tests, it told rightly whether a magnet has a net moment or is an antiferromagnet in 4 of 7, gave moments to 7 of 18 that have no magnetic order, and made weak magnets' moments several times too large. Its competing phases and elements may have used any of our builds. Put on one zero, their energies agreed within 0.13 meV per atom in nine of ten, but about one magnetic run in fifty ended in another state."}, "notes": ["The values leave out spin–orbit coupling."], "structure": {"cell": {"a": 5.273, "c": 27.961}, "sites": [["Ba", "4e", 0, 0, 0.3044], ["Ba", "8g", 0, 0.5, 0.0852], ["Sb", "2a", 0, 0, 0], ["Sb", "4e", 0, 0, 0.1744], ["O", "4e", 0, 0, 0.3947]], "relaxed_in": "r²SCAN+rVV10", "starting_structure": "a calculated one from the Alexandria database"}, "values": {"magnetic_order": "none", "kind_of_order_is_decided_in_this_method": true, "net_moment_μB_per_formula_unit": 0.0}, "ground_state": {"method": "r²SCAN+rVV10", "program": "dft", "energy_above_hull_meV_per_atom": 56}, "notes_on_the_results": {"notes": ["No lower state came from starting with parallel or opposed spins."]}}